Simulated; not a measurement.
{"formula": "Pt2SnS6", "space_group": "C2/m", "property": "self-trapping of a carrier as a small polaron", "of": {"carrier": "hole"}, "method": {"name": "r²SCAN+rVV10 supercell at one k-point, searched from several distortions in PBEsol, with the carrier's self-interaction avoided by taking its energy from an orbital of the distorted, neutral cell and its forces from a run with a twentieth of it", "program": "VASP 6.6.1, with our DFT code for the permittivities", "known_error": "In 34 cases in oxides and halides, of which only three were free holes, it agreed with measurement on whether a carrier traps itself."}, "notes": ["A starting distortion around a single atom was calculated for S, and for no other element.", "Only a few of the crystal's bonds and sites were distorted, so a trap elsewhere isn't ruled out.", "The values leave out spin–orbit coupling.", "The remaining notes are on the crystal's structure and ground state.", "The gap in r²SCAN+rVV10 is typically 20 to 30% too narrow, by our tests."], "structure": {"cell": {"a": 11.417, "b": 3.579, "c": 9.937, "beta": 113.78}, "sites": [["Pt", "4i", 0.3312, 0, 0.6641], ["Sn", "2a", 0, 0, 0], ["S", "4i", 0.0165, 0, 0.2647], ["S", "4i", 0.3206, 0, 0.42], ["S", "4i", 0.3257, 0, 0.9016]], "relaxed_in": "r²SCAN+rVV10", "starting_structure": "a calculated one from the Alexandria database"}, "values": {"trapping_energy_eV": 0.0}, "ground_state": {"method": "r²SCAN+rVV10", "program": "our DFT code", "energy_above_hull_meV_per_atom": 0, "magnetic_order": "none"}, "notes_on_the_results": {"notes": ["The supercell has 54 atoms, and its images lie 10.7 Å apart. In that cell, at one mean-value k-point, away from Γ, VASP relaxed six starting distortions with PBEsol, in which none bound the hole, and then the likeliest of them with r²SCAN+rVV10. In r²SCAN+rVV10, at that k-point, the undistorted cell's highest filled orbital is 88% on S and 11% on Pt, counting only what lies within spheres about the atoms.", "No self-trapped hole was found. From the likeliest starting structure it spread too far to count as localised in both functionals, even when the forces that it exerts on the atoms were artificially increased. So the trapping energy is given as 0. A large polaron, wider than the cell, isn't ruled out."]}, "run_times": {"this_property": ["Our DFT code, r²SCAN single point, 2 runs (9 atoms): 9 s (54 k-points) and 17 s (240 k-points) on 4 vCPUs (AMD EPYC).", "Our DFT code, r²SCAN single point with band energies, 4 runs (9 atoms, 54 k-points): from 10 s (bands at 15 k-points) to 17 s (bands at 103 k-points) on 4 vCPUs (AMD EPYC), summing to 50 s.", "Our DFT code, r²SCAN DFPT Γ-point phonons, permittivity and Born charges with their ground state (9 atoms, 120 k-points, further k-points of its own for the field's response): 1.8 min on 16 vCPUs (Intel Xeon).", "pydefect, finite-size charge corrections: 5 s on 4 vCPUs (Intel Xeon)."]}}